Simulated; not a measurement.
{"film": "amorphous Ga–Zn oxide (Ga:Zn = 2:1)", "defect": "one added H", "series": "Added H atoms in amorphous Ga–Zn oxide (Ga:Zn = 2:1), from site to site", "method": "Plane-wave PAW DFT in our DFT code, at the one k-point (¼, ¼, ¼) and at the film's own fixed lattice. r²SCAN found the structures, with the middle of a smooth cutoff at 330 eV in the searches and then at 540 eV. HSE06, DD-PBE0 and HISS are single points at those structures, at 510 eV. DD-PBE0 has 1/ε∞ = 0.313 of exact exchange, by the film's calculated ε∞, and HISS is a double range-separated hybrid. An even number of electrons was relaxed without spin, and then tested for a lower magnetic state in r²SCAN, but in the hybrids only at saddles with a narrow gap. \"HSE06, relaxed\" is no single point, but has each structure converged again in HSE06. At each charge DFT relaxed starting structures about the site, and for a full shell that stayed there a learned potential proposed more. The lowest form at the site was taken, which needn't be the lowest in the cell. Where hops were searched, it then settled, step by step, into any lower minimum that it reaches with its electrons kept, either over less than 0.2 eV or, if that minimum is no hop away, by a way no higher than its lowest hop. Values are for the settled form unless they say otherwise. H was searched throughout one sphere, of radius 3.5 Å about an O, so its forms lie at different places. At +1 it's a hydroxyl. At −1 it was searched as H⁻ on metal, and separately as a hydroxyl beside two electrons that metals trap within 4.2 Å of the H, and a level takes the lower of those in each method unless it says otherwise. That second search mostly began by drawing two metals together as the O between them made way. It had no learned potential, hops or settling, so how fast its form arises is unknown, and charge 0 wasn't started from it. A hop moves an O or H by over 1.5 Å to another site, or changes what an H is bonded to. It keeps any trapped electrons at every minimum and saddle on its way, and in r²SCAN has a barrier back of at least 0.15 eV. Its barrier is r²SCAN's highest saddle over the start, with no zero-point energy or correction for images. Where it has several, those within 0.1 eV of that one were tested too, and some lower ones, as where its prefactor is large. Its rate adds the waiting time over any of them that lengthens the wait by a quarter or more in some method. An untested one may still be the slowest. A rate is along that one way, and counts no time in any minimum but the start. A hop's end may fall further. A single hop may be undone, so these aren't the activation energies of diffusion. Climbing-image nudged elastic bands (NEBs) ran towards the likeliest neighbouring minima. A saddle was sought at each hump, and any that converged was relaxed down both sides, until saddles, or NEBs with no hump, joined the two ends, or a few rounds had run. The lowest hops found are given, with each sort of end in turn. Rates are from harmonic transition-state theory with quantum modes and no thermal expansion, times Skodje and Truhlar's tunnelling factor for a parabolic barrier. A prefactor is one saddle's rate divided by exp(−barrier/kT), so it includes the zero-point energy, which the barrier leaves out. Every method's rate has r²SCAN's prefactor, in which any other mode within 15 cm⁻¹ of zero counts as 15. The modes are the whole cell's, at the lower cutoff. Structures and charges are r²SCAN's. In, Ga and Zn count as bonded to O within 2.65, 2.35 and 2.5 Å, and to H within 2.45, 2.2 and 2.25. A bond to O is broken or made if it passes that by 0.15 Å on both sides. Coordinates are in Å from the O, the vacant site, the H or the middle of two H.", "film's_making": "The film is modelled by 8 cubic, periodic and stoichiometric cells of 168 atoms, with no surface and no hydrogen of their own. A learned potential cooled each from a melt, at 10 K/ps from 1,900 to 700 K, at no pressure. r²SCAN relaxed the cells to zero pressure, though a cube keeps a shear stress of about 1 GPa, and aged them: it put a vacancy (neutral, and +2) or a proton at each O, or a hydride beside each metal atom, relaxed, undid that and relaxed again, and kept any form that was over 0.04 eV lower with no O–O or metal–metal bond. A wider search can still find lower ones. A sputtered or ALD film isn't made so, and its structure may differ.", "known_errors": "At 34 sites r²SCAN's search was repeated with twice the effort and another seed. Of their 50 lowest barriers, 37 stayed within 0.05 eV. The rest moved by a median of 24%, and three several-fold, mostly as the defect began in another form. At the full cutoff and with opposite finite differences, 12 hops' r²SCAN prefactors moved by 0.08 of a decade (root mean square; 20%), but the harmonic approximation itself wasn't tested. Converged again in cells eight times as large, in r²SCAN at the lower cutoff, 61 barriers moved by 0.10 eV (root mean square; 12% of their mean), and most where the defect rearranges the film widely. Nine more had saddles whose filled level lay over r²SCAN's conduction edge or within 0.3 eV of it, and at least four of those ionised. Even with their electrons kept at the defect, the nine fell by 25% on average (17% in HSE06 at those structures), and two by over 75%. At the same structures, 31 r²SCAN barriers differed in VASP by 0.05 eV (root mean square; 6%). Against the RPA at the same structures, 36 barriers of defects with H were on average 12% lower in r²SCAN, and 7 to 8% in HSE06 and DD-PBE0, while HISS's scattered by 12%. For 24 of bare vacancies, the root mean square difference was 5% in HSE06 and DD-PBE0, 10% in r²SCAN and 14% in HISS. ", "lab_check": "We found no measurement of single hops in a film, or of H⁻'s, so only H⁺'s long-range diffusion was tested. For H⁺ in crystalline In₂O₃, HSE06's diffusivity at 450 °C was 6 times the measured one, within our bar of 30 times, but its activation energy was 44% (0.21 eV) too high, which misses our bar of 25%. In amorphous InGaZnO₄, HSE06's diffusivity (a geometric mean of eight cells) was off from four measured ones by a factor of 12 (from the logarithms' root mean square), within the bar of 30, being about 12 times too low at 100 °C and 19 times too high at 400. Its activation energy was 54% (0.44 eV) over the slope through those four, which misses the bar of 25%, and the other methods' were 46 to 68% over. The search was widened after the first comparison, in which HSE06 had a factor of 14 and 61%. The four are from one study, by way of a later paper's figure, of films rich in H whose ratio we took to be 1:1:1, and don't lie on one line: deuterium's slope up to 200 °C is 0.89 eV, and H's from 300 °C is 1.29. In crystalline ZnO, where we set no bar as measured slopes disagree, HSE06's diffusivity at 300 °C was about 85 times two measured ones, which traps may lower. Models of films' anneals and transistors' drift that were built on like calculations have missed their tests against measurements.", "cell": {"atoms": "Ga48 Zn24 O96", "side_Å": 12.84, "film's_density_g/cm³": 5.08}, "site": "cell 6, site 112, an O that was chosen at random, apart from its cell's others", "charges": [{"charge": "+1", "start": {"hydrogen_is": "a hydroxyl", "hydrogen": [{"nearest_O_Å": 0.974, "next_O_Å": 1.95, "between_those_O_Å": 2.83, "nearest_O's_metals": "Zn at 1.91 Å (4 O), Ga at 2.03 Å (5 O)", "Bader_charge_e": 0.61}]}, "search": "21 relaxations at neighbouring places, 42 NEBs and 47 saddles", "hops": [{"hop": "the proton moves to another O", "saddles_on_the_way": 1, "H_moves_Å": [1.6], "film's_change": {"furthest_move": "O by 1.06 Å", "move_over_0.5_Å": "2 O, 1 Zn and 2 Ga", "bonds_broken": "2 Ga–O and 1 Zn–O", "bonds_made": "3 Ga–O and 3 Zn–O"}, "saddle": {"its_unstable_mode_moves_most": "H", "hydrogen": [{"nearest_O_Å": 0.987, "next_O_Å": 1.93, "between_those_O_Å": 2.64, "nearest_O's_metals": "Zn at 1.96 Å (4 O), Ga at 1.97 Å (4 O), Zn at 2.04 Å (4 O)", "Bader_charge_e": 0.62}], "atoms_within_3.5_Å_of_the_moving_H_xyz": "H 0.00 0.00 0.00; O -0.75 -0.62 0.18; O 1.76 -0.06 0.79; Zn -0.76 -0.15 2.08; Zn -0.06 -1.88 -1.27; O -0.19 -0.44 -2.51; Ga -2.69 -0.28 0.10; O 1.38 2.37 -0.47; O 0.09 1.77 2.50; Zn 2.44 -1.77 0.70; Ga -1.51 0.85 -2.56; Ga 2.81 1.33 0.26; O -2.59 0.39 1.76; Ga 0.43 2.96 1.03; O 1.29 -3.00 -0.48; O -2.96 0.48 -1.49; O -1.39 3.04 0.82; O -0.87 2.56 -2.23", "imaginary_wavenumber_cm⁻¹": 138}, "end": {"hydrogen_is": "a hydroxyl", "hydrogen": [{"nearest_O_Å": 0.99, "next_O_Å": 1.7, "between_those_O_Å": 2.51, "nearest_O's_metals": "Zn at 1.89 Å (4 O), Ga at 1.90 Å (4 O), Zn at 2.21 Å (5 O)", "Bader_charge_e": 0.61}]}, "end_over_the_start_eV": {"r²SCAN": 0.47, "HSE06": 0.48, "DD-PBE0": 0.47, "HISS": 0.46, "HSE06, relaxed": 0.48}, "barrier_eV": {"r²SCAN": 0.76, "HSE06": 0.8, "DD-PBE0": 0.8, "HISS": 0.83, "HSE06, relaxed": 0.8}, "barrier's_range_across_methods": {"eV": 0.07, "percent_of_their_mean": 9}, "zero-point_change_eV": -0.02, "rates": {"100 °C": {"prefactor_THz": 3.8, "log10_of_the_rate_per_second": {"r²SCAN": 2.3, "HSE06": 1.8, "DD-PBE0": 1.8, "HISS": 1.4, "HSE06, relaxed": 1.7}, "range_in_decades": 1.0, "H's_rate_over_D's": 1.3}, "250 °C": {"prefactor_THz": 3.4, "log10_of_the_rate_per_second": {"r²SCAN": 5.2, "HSE06": 4.8, "DD-PBE0": 4.8, "HISS": 4.5, "HSE06, relaxed": 4.8}, "range_in_decades": 0.7, "H's_rate_over_D's": 1.2}, "400 °C": {"prefactor_THz": 3.2, "log10_of_the_rate_per_second": {"r²SCAN": 6.8, "HSE06": 6.5, "DD-PBE0": 6.5, "HISS": 6.3, "HSE06, relaxed": 6.5}, "range_in_decades": 0.5, "H's_rate_over_D's": 1.2}}}, {"hop": "the proton moves to another O", "saddles_on_the_way": 4, "H_moves_Å": [4.63], "film's_change": {"furthest_move": "O by 1.17 Å", "move_over_0.5_Å": "1 O, 1 Zn and 2 Ga", "bonds_broken": "3 Ga–O and 2 Zn–O", "bonds_made": "5 Ga–O and 1 Zn–O"}, "saddle": {"its_unstable_mode_moves_most": "H", "hydrogen": [{"nearest_O_Å": 1.168, "next_O_Å": 1.28, "between_those_O_Å": 2.44, "nearest_O's_metals": "Zn at 1.93 Å (4 O), Ga at 1.95 Å (4 O), Zn at 2.09 Å (4 O)", "Bader_charge_e": 0.62}], "atoms_within_3.5_Å_of_the_moving_H_xyz": "H 0.00 0.00 0.00; O -0.34 -0.23 -1.09; O 0.21 0.39 1.20; Ga -1.55 0.57 1.67; Ga 0.43 1.27 -2.08; Ga 1.53 1.68 0.97; Zn -2.40 -0.26 -0.74; Zn 0.03 -2.06 -1.56; O 1.05 2.37 -0.76; O -2.27 1.59 0.15; O -2.47 -0.94 1.07; O 2.89 0.55 0.28; O -0.08 -3.02 0.10; O -0.36 -1.99 2.40; Ga 1.08 -2.56 1.52; O 1.76 0.25 -2.83; Ga -1.69 -2.64 1.15", "imaginary_wavenumber_cm⁻¹": 483}, "end": {"hydrogen_is": "a hydroxyl", "hydrogen": [{"nearest_O_Å": 1.035, "next_O_Å": 1.46, "between_those_O_Å": 2.47, "nearest_O's_metals": "Ga at 1.88 Å (4 O), Ga at 1.93 Å (5 O)", "Bader_charge_e": 0.64}]}, "end_over_the_start_eV": {"r²SCAN": 0.45, "HSE06": 0.46, "DD-PBE0": 0.45, "HISS": 0.49, "HSE06, relaxed": 0.45}, "barrier_eV": {"r²SCAN": 0.91, "HSE06": 0.94, "DD-PBE0": 0.98, "HISS": 1.04, "HSE06, relaxed": 0.94}, "barrier's_range_across_methods": {"eV": 0.13, "percent_of_their_mean": 13}, "zero-point_change_eV": -0.1, "rates": {"100 °C": {"prefactor_THz": 19.0, "log10_of_the_rate_per_second": {"r²SCAN": 0.9, "HSE06": 0.6, "DD-PBE0": 0.1, "HISS": -0.8, "HSE06, relaxed": 0.6}, "range_in_decades": 1.7, "H's_rate_over_D's": 3.3}, "250 °C": {"prefactor_THz": 7.1, "log10_of_the_rate_per_second": {"r²SCAN": 4.1, "HSE06": 3.8, "DD-PBE0": 3.5, "HISS": 2.8, "HSE06, relaxed": 3.8}, "range_in_decades": 1.2, "H's_rate_over_D's": 2.4}, "400 °C": {"prefactor_THz": 4.1, "log10_of_the_rate_per_second": {"r²SCAN": 5.8, "HSE06": 5.6, "DD-PBE0": 5.3, "HISS": 4.8, "HSE06, relaxed": 5.6}, "range_in_decades": 0.9, "H's_rate_over_D's": 2.0}}}, {"hop": "the proton moves to another O", "saddles_on_the_way": 1, "H_moves_Å": [3.73], "film's_change": {"furthest_move": "O by 1.17 Å", "move_over_0.5_Å": "2 O, 1 Zn and 2 Ga", "bonds_broken": "2 Ga–O and 2 Zn–O", "bonds_made": "4 Ga–O and 2 Zn–O"}, "saddle": {"its_unstable_mode_moves_most": "H", "hydrogen": [{"nearest_O_Å": 1.0, "next_O_Å": 1.64, "between_those_O_Å": 2.56, "nearest_O's_metals": "Ga at 1.96 Å (4 O), Ga at 2.02 Å (4 O), Zn at 2.29 Å (4 O)", "Bader_charge_e": 0.6}], "atoms_within_3.5_Å_of_the_moving_H_xyz": "H 0.00 0.00 0.00; O -0.73 0.53 0.43; O 0.51 -1.23 -0.95; Zn -1.53 -1.45 -0.40; Ga -0.46 -0.52 2.13; Ga 1.43 0.17 -1.78; Ga -1.01 1.86 -0.99; O 2.00 1.30 -0.43; O 1.37 -0.35 2.24; O -0.06 1.13 -2.44; O -1.40 -1.93 1.42; Ga 2.60 0.72 1.25; Zn 1.03 -3.01 -1.25; Zn 1.50 3.12 0.23; O -0.26 3.42 -0.54; O -2.27 -1.68 -2.03; O -2.80 1.73 -1.17", "imaginary_wavenumber_cm⁻¹": 60}, "end": {"hydrogen_is": "a hydroxyl", "hydrogen": [{"nearest_O_Å": 0.968, "next_O_Å": 2.36, "between_those_O_Å": 3.05, "nearest_O's_metals": "Ga at 1.93 Å (4 O), Zn at 2.03 Å (4 O), Ga at 2.24 Å (6 O)", "Bader_charge_e": 0.59}]}, "end_over_the_start_eV": {"r²SCAN": 0.74, "HSE06": 0.79, "DD-PBE0": 0.8, "HISS": 0.83, "HSE06, relaxed": 0.79}, "barrier_eV": {"r²SCAN": 1.11, "HSE06": 1.16, "DD-PBE0": 1.19, "HISS": 1.27, "HSE06, relaxed": 1.16}, "barrier's_range_across_methods": {"eV": 0.16, "percent_of_their_mean": 14}, "zero-point_change_eV": -0.01, "rates": {"100 °C": {"prefactor_THz": 0.47, "log10_of_the_rate_per_second": {"r²SCAN": -3.4, "HSE06": -4.0, "DD-PBE0": -4.4, "HISS": -5.5, "HSE06, relaxed": -4.0}, "range_in_decades": 2.2, "H's_rate_over_D's": 1.2}, "250 °C": {"prefactor_THz": 0.39, "log10_of_the_rate_per_second": {"r²SCAN": 0.9, "HSE06": 0.4, "DD-PBE0": 0.1, "HISS": -0.7, "HSE06, relaxed": 0.4}, "range_in_decades": 1.6, "H's_rate_over_D's": 1.1}, "400 °C": {"prefactor_THz": 0.34, "log10_of_the_rate_per_second": {"r²SCAN": 3.2, "HSE06": 2.9, "DD-PBE0": 2.6, "HISS": 2.0, "HSE06, relaxed": 2.9}, "range_in_decades": 1.2, "H's_rate_over_D's": 1.1}}}]}, {"charge": "−1", "start": {"hydrogen_is": "H on metal", "hydrogen": [{"nearest_O_Å": 2.518, "its_metals": "Ga at 1.63 Å (3 O), Zn at 1.76 Å (4 O)", "Bader_charge_e": -0.47}]}, "search": "62 relaxations at neighbouring places, 19 NEBs and 26 saddles", "ionising": "It can give electrons to the conduction band, as it becomes a hydroxyl. In r²SCAN the lowest such way found has its top 1.55 eV over the start. That is only an upper bound, and has no rate, since the band lies well over its true edge at this k-point.", "hops": [{"hop": "the O about the H rearrange", "saddles_on_the_way": 3, "at_the_highest": "a rearrangement on the way", "H_moves_Å": [1.5], "film's_change": {"furthest_move": "O by 1.82 Å", "move_over_0.5_Å": "3 O, 2 Ga and 2 Zn", "bonds_broken": "3 Ga–O and 2 Zn–O", "bonds_made": "3 Ga–O and 2 Zn–O"}, "saddle": {"its_unstable_mode_moves_most": "Ga", "hydrogen": [{"nearest_O_Å": 2.473, "its_metals": "Ga at 1.65 Å (3 O), Ga at 1.95 Å (3 O)", "Bader_charge_e": -0.49}], "moving_O's_metals": "Ga at 1.81 Å (4 O), Ga at 1.93 Å (5 O), Zn at 1.96 Å (5 O)", "atoms_within_3.5_Å_of_the_moving_O_xyz": "O 0.00 0.00 0.00; Ga -0.87 -0.42 1.53; Ga 1.79 0.39 -0.61; Zn -0.72 -0.48 -1.76; O 1.06 0.10 -2.40; O 1.27 2.35 -0.72; O 2.37 -1.47 -0.63; Ga -0.49 2.67 -0.99; O -2.34 -1.43 1.18; O 0.43 -0.89 2.87; O -1.58 1.59 -2.09; O -1.79 2.59 0.27; O -1.60 0.92 2.63; O 3.07 1.01 0.66; O 0.01 -2.48 -2.41", "imaginary_wavenumber_cm⁻¹": 67}, "end": {"hydrogen_is": "H on metal", "hydrogen": [{"nearest_O_Å": 2.459, "its_metals": "Ga at 1.68 Å (4 O), Zn at 1.78 Å (4 O)", "Bader_charge_e": -0.47}]}, "end_over_the_start_eV": {"r²SCAN": 0.29, "HSE06": 0.24, "DD-PBE0": 0.21, "HISS": 0.2, "HSE06, relaxed": 0.24}, "barrier_eV": {"r²SCAN": 0.74, "HSE06": 0.68, "DD-PBE0": 0.65, "HISS": 0.52, "HSE06, relaxed": 0.68}, "barrier's_range_across_methods": {"eV": 0.21, "percent_of_their_mean": 32}, "zero-point_change_eV": 0.04, "other_saddles_that_slow_it": [{"over_r²SCAN's_highest_eV": {"r²SCAN": -0.11, "HSE06": -0.05, "DD-PBE0": -0.02, "HISS": 0.06}, "imaginary_wavenumber_cm⁻¹": 127, "zero-point_change_eV": 0.01, "prefactor_THz": {"100 °C": 3.9, "250 °C": 4.3, "400 °C": 4.5}}], "rates": {"100 °C": {"prefactor_THz": 0.85, "log10_of_the_rate_per_second": {"r²SCAN": 2.0, "HSE06": 2.7, "DD-PBE0": 3.1, "HISS": 4.5, "HSE06, relaxed": 2.7}, "range_in_decades": 2.5, "H's_rate_over_D's": 1.0}, "250 °C": {"prefactor_THz": 1.1, "log10_of_the_rate_per_second": {"r²SCAN": 4.9, "HSE06": 5.5, "DD-PBE0": 5.7, "HISS": 6.7, "HSE06, relaxed": 5.4}, "range_in_decades": 1.7, "H's_rate_over_D's": 1.0}, "400 °C": {"prefactor_THz": 1.2, "log10_of_the_rate_per_second": {"r²SCAN": 6.6, "HSE06": 7.0, "DD-PBE0": 7.1, "HISS": 7.9, "HSE06, relaxed": 6.9}, "range_in_decades": 1.4, "H's_rate_over_D's": 1.0}}, "notes": ["Its rates, and H's over D's (in r²SCAN), count the other saddle given too, while the barrier and the prefactor beside them are those of r²SCAN's highest alone. A height over it is from single points at both saddles, as the search left them, with spin tested only at a narrow gap. Relaxed HSE06 takes HSE06's."]}, {"hop": "from H on metal to a hydroxyl", "saddles_on_the_way": 2, "H_moves_Å": [3.15], "film's_change": {"furthest_move": "Zn by 1.35 Å", "move_over_0.5_Å": "1 Zn, 1 Ga and 2 O", "bonds_broken": "2 Ga–O and 2 Zn–O", "bonds_made": "1 Ga–O and 1 Zn–O"}, "saddle": {"its_unstable_mode_moves_most": "H", "hydrogen": [{"nearest_O_Å": 1.442, "next_O_Å": 2.64, "between_those_O_Å": 3.34, "nearest_O's_metals": "Ga at 1.98 Å (5 O), Ga at 2.06 Å (5 O), Zn at 2.07 Å (5 O)", "its_metals": "Zn at 1.73 Å (3 O), Zn at 1.85 Å (3 O)", "Bader_charge_e": -0.03}], "atoms_within_3.5_Å_of_the_moving_H_xyz": "H 0.00 0.00 0.00; O 0.39 0.38 -1.34; Zn 0.44 -1.52 0.69; Zn -1.33 0.12 1.28; Ga 1.22 2.03 -0.63; O -2.64 -0.17 -0.04; Zn -2.03 -1.46 -1.27; Ga 2.18 -0.57 -1.69; O -0.70 -2.73 -0.56; O -0.59 2.78 -0.66; O 1.89 -2.16 -0.55; O 2.75 0.93 -0.71; Zn -0.40 0.06 -3.22; O 1.39 2.75 1.22; O -1.57 1.97 2.28", "imaginary_wavenumber_cm⁻¹": 1073}, "end": {"hydrogen_is": "a hydroxyl", "hydrogen": [{"nearest_O_Å": 0.969, "next_O_Å": 2.04, "between_those_O_Å": 2.92, "nearest_O's_metals": "Ga at 2.01 Å (5 O), Zn at 2.06 Å (5 O)", "Bader_charge_e": 0.58}], "trapped_electrons": {"of_the_highest_filled_level": "Zn with 3 O has 26% (and gains 0.57 e), Zn with 3 O has 22% (and gains 0.55 e)", "closest_of_those_metals": "Zn–Zn at 2.39 Å, against 3.07 in the perfect film"}}, "end_over_the_start_eV": {"r²SCAN": 0.45, "HSE06": 0.42, "DD-PBE0": 0.46, "HISS": 0.51, "HSE06, relaxed": 0.42}, "barrier_eV": {"r²SCAN": 1.19, "HSE06": 1.29, "DD-PBE0": 1.37, "HISS": 1.47, "HSE06, relaxed": 1.29}, "barrier's_range_across_methods": {"eV": 0.28, "percent_of_their_mean": 21}, "zero-point_change_eV": -0.05, "rates": {"100 °C": {"prefactor_THz": 15.0, "log10_of_the_rate_per_second": {"r²SCAN": -2.9, "HSE06": -4.2, "DD-PBE0": -5.4, "HISS": -6.7, "HSE06, relaxed": -4.2}, "range_in_decades": 3.8, "H's_rate_over_D's": 2.8}, "250 °C": {"prefactor_THz": 7.0, "log10_of_the_rate_per_second": {"r²SCAN": 1.4, "HSE06": 0.4, "DD-PBE0": -0.4, "HISS": -1.3, "HSE06, relaxed": 0.4}, "range_in_decades": 2.7, "H's_rate_over_D's": 2.0}, "400 °C": {"prefactor_THz": 5.0, "log10_of_the_rate_per_second": {"r²SCAN": 3.8, "HSE06": 3.0, "DD-PBE0": 2.4, "HISS": 1.7, "HSE06, relaxed": 3.0}, "range_in_decades": 2.1, "H's_rate_over_D's": 1.7}}}]}], "note_on_the_runs": "A run of rough relaxations has up to four, with the time of all and the steps of the longest.", "run_times": ["rough r²SCAN relaxations of a search, in our DFT code, 25 runs (169 atoms): 232 to 1,373 s each on 4 vCPUs (AMD EPYC, Intel Xeon).", "rough r²SCAN bands, with their saddles and descents, in our DFT code, 61 runs (169 atoms): 250 to 6,203 s each on 4 vCPUs (AMD EPYC, Intel Xeon).", "r²SCAN saddle search and single point, in our DFT code, 6 runs (169 atoms): 176 to 1,106 s each on 8 vCPUs (AMD EPYC, Intel Xeon).", "single points in HSE06, DD-PBE0, HISS, with the search for lower states, in our DFT code, 10 runs (169 atoms): 38 to 66 s each on one H100.", "HSE06 saddle search and single point, in our DFT code, 5 runs (169 atoms): 24 to 36 s each on one H100.", "r²SCAN relaxation and single point, in our DFT code, 5 runs (169 atoms): 151 to 341 s each on 8 vCPUs (AMD EPYC, Intel Xeon).", "HSE06 relaxation and single point, in our DFT code, 5 runs (169 atoms): 21 to 42 s each on one H100.", "the whole cell's rough r²SCAN force constants, by finite differences, in our DFT code, 8 runs (169 atoms): 168 to 213 s each on one H100.", "single points in r²SCAN, HSE06, DD-PBE0, HISS, with the search for lower states, in our DFT code, 2 runs (169 atoms): 42 to 47 s each on one H100."]}